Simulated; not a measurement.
{"formula": "RhRuS4", "space_group": "P2_1/c", "property": "vacancy", "of": {"defect": "S vacancy", "charge": 0}, "method": {"name": "r²SCAN supercell, relaxed in a fixed cell", "program": "dft", "known_error": "In 25 pure metals the vacancy's energy was 0.3 eV from the measured one on average and up to 1.1 eV off; no alloy or metallic compound was checked, and of magnetic compounds only two oxides, whose O vacancies were 0.3 and 0.9 eV too high."}, "notes": ["An element's sites are numbered in the order in which the structure lists them."], "caution": "The crystal's structure or ground state is in some doubt; see the notes after the results.", "values": {"formation_energy_with_its_atom_put_in_its_element_eV": null, "element_as": null, "change_of_net_moment_muB": null}, "structure": {"cell": {"a": 5.652, "b": 5.678, "c": 5.703, "beta": 89.45}, "sites": [["Rh", "2a", 0, 0, 0], ["Ru", "2d", 0.5, 0, 0.5], ["S", "4e", 0.1148, 0.109, 0.393], ["S", "4e", 0.3913, 0.6159, 0.3844]], "relaxed_in": "r²SCAN", "starting_structure": "a calculated one from the Materials Project"}, "ground_state": {"method": "r²SCAN", "program": "dft", "energy_above_hull_meV_per_atom": 53, "magnetic_order": "antiferromagnetic"}, "notes_on_the_results": {"notes": ["Its energy isn't settled. It changes the moments of atoms over 5.0 Å away by up to 0.6 μB, so the supercell has left the crystal's magnetic state. In a supercell of 96 atoms that repeats every 11.4 Å, the calculation gave 1.11 eV for the vacancy on S1, against orthorhombic S₈ (space group Fddd). The cell's net moment changed by 5.00 μB. A lone vacancy's energy in this crystal may be very different, so nothing here counts as a value. A learned potential (PET-OMat) gave DFT its first guess.", "The remaining notes are on the crystal's structure and ground state.", "DFT often gives a metal weak moments that the real one lacks, so this one's may not be real.", "The ground state leaves out spin–orbit coupling, which is strong on Rh, and can change or remove the moments, and with them the order and any gap."]}, "run_times": {"this_property": ["The learned potential PET-OMat, relaxations of a supercell with a vacancy (95 atoms, 2 defect positions): 81 s on 16 vCPUs (AMD EPYC).", "r²SCAN relaxation in a fixed cell, 6 runs (20 k-points, spin-polarised): from 4.0 min (96 atoms, 4 steps) to 22 min (95 atoms, 12 steps) on 16 vCPUs (AMD EPYC), summing to 93 min.", "r²SCAN single point, 5 runs (spin-polarised): from 20 s (24 atoms, 80 k-points) to 15 min (95 atoms, 108 k-points) on 16 vCPUs, summing to 26 min.", "Together these used 32 vCPU-hours.", "Its runs, timed or not, include those on the perfect crystal, but not any shared ones behind its element's energy."]}}